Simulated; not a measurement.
{"formula": "MgZn3Se4", "space_group": "I-42m", "property": "point defect", "of": {"defect": "Zn on Se's site"}, "method": {"name": "HSE06 supercell at one k-point, with the atoms held where r²SCAN left them after a search in PBEsol, and corrected for its size", "program": "VASP 6.6.1, with our DFT code for the band gap and the permittivities, and pydefect 0.10.1 for the correction", "known_error": "This sort of defect wasn't checked systematically, but donors' levels deeper than 0.1 eV were 0.3 eV from measured ones on average, and anion vacancies' 0.5 eV."}, "notes": ["Only the nearest neighbours are listed, so longer bonds may be left out.", "The remaining notes are on the crystal's structure and ground state.", "The gap in r²SCAN is typically 20 to 30% too narrow, by our tests."], "caution": "Some of these results are doubtful; see the notes after them.", "values": {"host_band_gap_eV": 2.68, "stable_charges": [2, 1, 0, -1], "transition_levels": [{"charges": "+2/+1", "above_valence_band_eV": 1.59, "below_conduction_band_eV": 1.09}, {"charges": "+1/0", "above_valence_band_eV": 1.71, "below_conduction_band_eV": 0.97}, {"charges": "0/-1", "above_valence_band_eV": 2.58, "below_conduction_band_eV": 0.1}]}, "structure": {"cell": {"a": 5.739, "c": 11.464}, "sites": [["Mg", "2a", 0, 0, 0], ["Zn", "2b", 0, 0, 0.5], ["Zn", "4d", 0, 0.5, 0.25], ["Se", "8i", 0.2422, 0.2422, 0.3718]], "relaxed_in": "r²SCAN", "starting_structure": "a calculated one from the Alexandria database"}, "ground_state": {"method": "r²SCAN", "program": "our DFT code", "energy_above_hull_meV_per_atom": 11, "magnetic_order": "none"}, "notes_on_the_results": {"notes": ["Charges from +2 to −4 were calculated, in a supercell of 48 atoms whose images lie 10.7 Å apart. There, at one mean-value k-point, away from Γ, VASP relaxed 19 defect structures with PBEsol, and then, with r²SCAN, the best at each charge that the defect held. A relaxation stops, often at its first step in the second functional, once it is predicted to gain under 4 meV more in the first or 8 meV in the second, and that gain is counted. One that runs out of steps may have up to 50 meV left. The size correction (after Kumagai and Oba) uses a static permittivity of 8.7.", "VASP then ran HSE06 on five of the defect's structures and on the perfect cell, with the atoms held. Those are the states that were stable in r²SCAN or might become so, and the hybrid hasn't tested any other charge. The valence-band top is the perfect cell's highest level, moved by r²SCAN's step from its k-point to the true top, and the gap of 2.7 eV is HSE06's by our DFT code.", "As the Fermi level rises through the gap, the defect's charge goes from +2 to +1, then 0, then −1. (+2/+1) lies 1.59 eV above the valence-band top and 1.09 eV below the conduction-band bottom. (+1/0) lies 1.71 eV above the valence-band top and 0.97 eV below the conduction-band bottom. (0/−1) lies 2.58 eV above the valence-band top and 0.10 eV below the conduction-band bottom.", "Counting from the valence-band top, the study from r²SCAN's energies, in the same gap, has (+2/+1) at 1.41 eV; (+1/0) at 1.61 eV; (0/−1) at 2.41 eV.", "At a charge of −1, with one unpaired electron and 64% of the atoms' spin on three Zn, it has 3 Zn at 2.39 Å and 1 Mg at 2.70 Å, where Se had 3 Zn at 2.46 Å and 1 Mg at 2.56 Å, and lies 0.5 Å off the site, and one Zn atom has moved 0.9 Å off its site. At a charge of 0, it has 3 Zn at 2.38 to 2.52 Å and 1 Mg at 2.81 Å, where Se had 3 Zn at 2.46 Å and 1 Mg at 2.56 Å, and lies 0.5 Å off the site, and one Zn atom has moved 0.8 Å off its site. At a charge of +1, with one unpaired electron and 64% of the atoms' spin on three Zn, it has 3 Zn at 2.48 to 2.97 Å and 1 Mg at 2.97 Å, where Se had 3 Zn at 2.46 Å and 1 Mg at 2.56 Å, and lies 0.5 Å off the site. At a charge of +2, it has 3 Zn at 2.70 to 2.74 Å and 3 Se at 3.11 to 3.25 Å, where Se had 3 Zn at 2.46 Å and 1 Mg at 2.56 Å (of which 1 Mg is now 3.87 Å away), and lies 1.0 Å off the site.", "The charge +1 is stable by only 0.06 eV, which is within this method's error, so it may not be stable at all. The level (0/−1) lies so near the conduction-band bottom that the charge −1 may not be stable. HSE06 often makes so wide a gap too narrow, by a few tenths of an eV or, in the widest, by over 2 eV, so levels may lie further from one edge or both than is given, and one just inside the true gap may be missed."]}, "run_times": {"this_property": ["Our DFT code, r²SCAN single point (8 atoms, 75 k-points): 8 s on 4 vCPUs (Intel Xeon 6975P-C).", "Our DFT code, HSE06 single point with band energies (8 atoms, 75 k-points, bands at 1 k-point): 45 s on 16 vCPUs (Intel Xeon).", "Our DFT code, r²SCAN single point with band energies (8 atoms, 5×5×5 k-mesh, bands at 4 k-points): 6 s on 4 vCPUs (Intel Xeon 6975P-C).", "Our DFT code, r²SCAN DFPT Γ-point phonons, permittivity and Born charges with their ground state (8 atoms, 75 k-points, further k-points of its own for the field's response): 2.3 min on 4 vCPUs (Intel Xeon Platinum 8488C).", "pydefect, finite-size charge corrections, 26 runs: 1 to 3 s each on 4 vCPUs, summing to 53 s.", "Its runs, timed or not, include those on the perfect crystal, and the semilocal search for the defect's structures."]}}